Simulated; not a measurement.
{"formula": "La2MgVO6", "space_group": "P2_1/c", "property": "band gap", "method": {"name": "HSE06, without phonons or spin–orbit coupling", "program": "dft", "known_error": "In our tests on seven magnetic oxides of Ti or V, HSE06's gap was 0.9 to 2.2 eV wider than the measured one."}, "notes": ["Whether the gap is direct is judged in the zone of the magnetic cell, which is twice as large as the crystal's primitive cell and folds its bands.", "Excitations within a partly filled d shell can absorb light far below this gap.", "The remaining notes are on the crystal's structure and ground state.", "r²SCAN+U can choose the wrong magnetic order, or give one to a crystal that really has none.", "A U can give moments to a compound with one d electron that really has none, as it does the metal SrVO₃, and VO₂, whose ions really pair."], "values": {"band_gap_eV": 2.79, "gap_type": "direct", "least_direct_gap_eV": 2.79, "sizes_of_the_largest_moments_within_atomic_spheres_μB": {"V": 0.77}}, "structure": {"cell": {"a": 5.573, "b": 5.597, "c": 9.496, "beta": 125.87}, "sites": [["La", "4e", 0.2402, 0.0293, 0.7498], ["Mg", "2a", 0, 0, 0], ["V", "2d", 0.5, 0, 0.5], ["O", "4e", 0.1859, 0.214, 0.4606], ["O", "4e", 0.2448, 0.7242, 0.4586], ["O", "4e", 0.3351, 0.0117, 0.2626]], "relaxed_in": "r²SCAN+U (U = 1 eV on V)", "starting_structure": "a calculated one from the Alexandria database"}, "ground_state": {"method": "r²SCAN+U", "program": "dft", "energy_above_hull_meV_per_atom": 0, "band_gap_eV": 1.2, "magnetic_order": "antiferromagnetic"}, "run_times": {"this_property": ["HSE06 single point (40 atoms, 16 k-points, spin-polarised): 60 s on 32 vCPUs (AMD EPYC)."]}}